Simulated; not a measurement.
{"formula": "V7Ni", "space_group": "I4/mmm", "property": "magnetic ordering temperature, exchange couplings and magnons", "method": {"name": "r²SCAN linear response, with a classical Monte Carlo", "program": "The DFT code and UppASD 6.0.2"}, "notes": ["The spins are turned slightly, with all the electrons free to relax, and the energy is mapped on E = −Σ J e·e over pairs of unit vectors, so a positive J favours parallel spins.", "The response is on a k-mesh of 480 points, with 172 empty bands and a smearing of 0.1 eV.", "The model leaves out anisotropy, which can hold a collinear order against a small gain.", "The Curie–Weiss temperature is much rougher than an ordering temperature, and can have the wrong sign where couplings compete.", "A coupling's neighbours are the number of such pairs that an atom of its first site has, on average.", "An element's sites are numbered as they come in the structure."], "caution": "Some of these results are doubtful; see the notes after them.", "values": {"neel_temperature_K": null, "mean_field_temperature_K": null, "curie_weiss_temperature_K": 6.6, "model_keeps_the_order": false, "magnon_bandwidth_meV": null, "mean_spins_within_spheres_μB": {"V3": 0.19, "Ni": 0.18}, "chief_couplings": [{"pair": "V3–Ni", "distance_Å": 2.56, "neighbours": 2, "spins": "parallel", "J_meV": 0.83}, {"pair": "V3–Ni", "distance_Å": 4.89, "neighbours": 6, "spins": "83% opposed", "J_meV": {"from": -0.39, "to": -0.28}}, {"pair": "V3–Ni", "distance_Å": 6.42, "neighbours": 4, "spins": "half opposed", "J_meV": 0.11}, {"pair": "V3–Ni", "distance_Å": 6.42, "neighbours": 2, "spins": "parallel", "J_meV": 0.06}, {"pair": "V3–V3", "distance_Å": 2.97, "neighbours": 1, "spins": "parallel", "J_meV": 0.23}, {"pair": "V3–V3", "distance_Å": 4.16, "neighbours": 2, "spins": "opposed", "J_meV": 0.53}, {"pair": "V3–V3", "distance_Å": 4.16, "neighbours": 6, "spins": "33% opposed", "J_meV": 0.23}, {"pair": "V3–V3", "distance_Å": 5.11, "neighbours": 2, "spins": "opposed", "J_meV": -0.6}, {"pair": "V3–V3", "distance_Å": 5.11, "neighbours": 2, "spins": "parallel", "J_meV": -0.01}, {"pair": "Ni–Ni", "distance_Å": 4.16, "neighbours": 2, "spins": "opposed", "J_meV": 0.85}, {"pair": "Ni–Ni", "distance_Å": 4.16, "neighbours": 2, "spins": "parallel", "J_meV": -0.06}, {"pair": "Ni–Ni", "distance_Å": 5.89, "neighbours": 4, "spins": "opposed", "J_meV": -0.26}]}, "structure": {"cell": {"a": 4.164, "c": 11.834}, "sites": [["V", "2a", 0, 0, 0], ["V", "4e", 0, 0, 0.2457], ["V", "8g", 0, 0.5, 0.1255], ["Ni", "2b", 0, 0, 0.5]], "relaxed_in": "r²SCAN", "starting_structure": "a calculated one from the Alexandria database"}, "ground_state": {"method": "r²SCAN", "program": "dft", "energy_above_hull_meV_per_atom": 22, "magnetic_order": "antiferromagnetic", "kind_of_order_is_decided_in_this_method": false}, "notes_on_the_results": {"notes": ["No d or f shell in it has a moment of over 0.25 μB, so the model takes the atoms with the largest moments for its spins. Such moments needn't act as rigid spins, so its temperatures may be far off.", "In this calculation it is a metal.", "All of one atom's couplings add up to: V3 +3.83, Ni +5.06 meV. In such a sum each counts as positive where it favours this order. The model fades them out between 7 and 14 Å, and each sum is of the faded ones, though the chief couplings are given whole. Pairs that the crystal's symmetry relates have different couplings in this order, which no Heisenberg model on a rigid lattice would give. The couplings are therefore averaged, and then add up to: V3 +3.73, Ni +7.00 meV. In the model, parallel spins lie 1.6 meV per spin above this order, with the structure held.", "Cooled in UppASD, the model ends in a spiral or canted state, 0.16 meV per spin below this order. That gain is 6.4% of the cooled state's energy. In that state the V3–V3 pairs at 4.16 Å that are opposed in this order have a mean cosine of −0.57, and the V3–Ni pairs at 4.89 Å that are parallel in this order have a mean cosine of 0.00. That is for the averaged couplings. With those that were calculated, a small turn lowers this order's energy.", "In a classical Monte Carlo (UppASD) the cooled state orders at 15 K, against 21 K in mean field. Since that state isn't the collinear order that was calculated, neither of its temperatures is given as a value. Couplings from small turns may not hold so far from the calculated order, so they suggest only that turning some spins would lower it. Moments this small change their size as they turn, which the model leaves out, so the temperatures may be wrong by a factor of two or more.", "The remaining notes are on the crystal's structure and ground state.", "The magnetic order is undecided, since the lowest states are too close to rank with confidence. Only some starts reach its moments, and DFT often gives such a metal moments that the real one lacks, so this one's may not be real."]}, "run_times": {"this_property": ["r²SCAN single point (16 atoms, 100 k-points, spin-polarised, light settings): 14 s on 16 vCPUs (AMD EPYC).", "r²SCAN single point with exchange couplings (16 atoms, 480 k-points, spin-polarised): 3.4 h on 16 vCPUs (AMD EPYC).", "UppASD, classical Heisenberg Monte Carlo temperature scan with the model's ground state (6 spins and 1,014 couplings per cell, supercells of some thousands of spins): 2.5 min on 16 vCPUs (Intel Xeon).", "Together these used 55 vCPU-hours."]}}